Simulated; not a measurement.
{"formula": "Sr7La", "space_group": "Fm-3m", "property": "optical response and colour of a metal", "method": {"name": "r²SCAN", "program": "dft", "known_error": "In our tests on 21 metals, its reflectance near 633 nm missed the measured one by 4 percentage points in the median, but by 19 to 28 in copper, TiN and AuAl₂, and in an earlier test by 38 in VN."}, "notes": ["The spectrum is that of independent particles, without local fields or spin–orbit coupling. The free electrons' damping isn't calculated, but taken as 0.1 eV. The transitions between bands are smeared by 0.1 eV, and their lifetimes, which would smooth peaks and dips, are left out.", "A reflectance is a flat surface's at normal incidence, and the colour is that of its mirror reflection in daylight. They and ε are means over polarisations. The film is free-standing and has that mean ε, and the sunlight is AM1.5G. The sphere is far smaller than the wavelength, and a value for a range is a mean over photon energy.", "These are the figures of the magnetic order that is given, and can change much with that order. The plasma energy and colour can be far off if the moments are false. r²SCAN misplaces the f levels of La, so the transitions from or to them are unreliable.", "The lowest plasmon is taken as the first energy at which ε₁ rises through zero with an ε₂ under 2, or under 5 if that zero is sharp. The strongest peak of energy loss can lie far higher.", "The remaining notes are on the crystal's structure and ground state.", "r²SCAN can give a metal moments that are too large, or that the real one lacks, and can choose the wrong order."], "values": {"unscreened_plasma_energy_of_free_electrons_eV": 2.06, "lowest_plasmon_eV": 4.33, "interband_onset_eV": null, "width_of_clear_window_above_plasmon_eV": 0.21, "reflectance_percent": {"450 nm": 61, "550 nm": 63, "633 nm": 60, "650 nm": 59}, "permittivity_at_633_nm": {"ε1": -6.8, "ε2": 10}, "interband_ε2": {"0.5 eV": 42, "0.75 eV": 30, "1 eV": 24, "1.25 eV": 19, "1.5 eV": 13, "2 eV": 9.4, "3 eV": 2.2, "5 eV": 2.5}, "plasmonic_quality_−ε1/ε2_at_633_nm": 0.68, "colour_CIELAB": {"L*": 83, "a*": -1, "b*": 2, "C*": 2}, "sunlight_absorbed_by_an_opaque_piece_percent": 40, "daylight_through_a_10_nm_film_percent": 51, "absorption_of_a_small_sphere_in_water_um2_per_um3": {"400 to 700 nm": 61, "700 to 1350 nm": 9.0}, "mean_interband_ε2_from_800_to_2500_nm": 24}, "structure": {"cell": {"a": 12.045}, "sites": [["Sr", "4a", 0, 0, 0], ["Sr", "24d", 0, 0.25, 0.25], ["La", "4b", 0.5, 0.5, 0.5]], "relaxed_in": "r²SCAN", "starting_structure": "a calculated one from the Alexandria database"}, "ground_state": {"method": "r²SCAN", "program": "dft", "energy_above_hull_meV_per_atom": 63, "magnetic_order": "ferromagnetic"}, "notes_on_the_results": {"notes": ["With the transitions between bands, the lowest plasmon lies at 4.33 eV, where the mean ε₁ rises through zero and ε₂, with the free electrons' part, is 0.85.", "Up to 8 eV, the mean ε₂ of the transitions between bands has local peaks of 2.6 at 4.9 eV and 2.6 at 6.4 eV. It is already over 1 at 0.3 eV, the lowest energy that is looked at, so no onset is given. But it falls under 1 higher up. Counting only energies below 5 eV, it stays there longest from 4.15 eV, and that stretch ends at 4.54 eV. It stays under 1 from the plasmon up to 4.54 eV, which is a clear window of 0.21 eV.", "Between 0.5 and 5 eV, a small sphere of it in water absorbs with its most prominent peak at 2.88 eV, where its cross-section for each volume is 124 μm² per μm³ and ε is −2.9 + 2.3i. The sphere's plasmon needs ε₁ near −3.5 and a small ε₂."]}, "run_times": {"this_property": ["r²SCAN single point with independent-particle optics (8 atoms, 6×6×6 k-mesh, 201 bands, k·p interpolation between the k-points, spin-polarised): 3.0 min on 4 vCPUs (AMD EPYC)."]}}